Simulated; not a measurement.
{"fragment": "AlH3(N(CH3)3)", "formula": "AlC3H12N", "covered_by": "Me-amd*, 4 in the cell, or 2.5 a nm²", "abbreviations": {"Me-amd": "N,N'-dimethylacetamidinate, C4H9N2"}, "face": "Rh(111)", "about": "Part of a network of reactions for the thermal atomic layer deposition of Rh on itself. The slab was cut from the crystal at rev-vdW-DF2's lattice (a = 3.811 Å), and is 6.6 Å thick, with its lowest 50% of atoms held. In rev-vdW-DF2's tests of this slab with Cl, CO and an adatom, a finer k-mesh than the energies' moved an energy of adsorption by up to 0.01 eV (0.6%), a wider cell (where the site was the same) by 0.04 eV (2.1%), and more held layers by 0.06 eV (3.0%), where the percentages are of those energies' mean size. The clean slab has no moment in rev-vdW-DF2, but r²SCAN+rVV10 has a magnetic state that is 3 meV an atom lower, which isn't used.", "method": "Plane-wave PAW DFT in our DFT code. rev-vdW-DF2 made the structures and vibrations, from starts that learned potentials proposed, and r²SCAN+rVV10, optB88-vdW and RPBE are single points on those structures. optB88-vdW is close kin to rev-vdW-DF2, so their agreement shows little. RPBE has no dispersion, so it binds large fragments too weakly, to the slab and to each other. A star marks what is adsorbed. Energies are electronic, with no zero-point energy unless they say so. PET-MAD ran with D3 dispersion. The slab is Rh100, with its lowest 50 atoms held, in a cell of 1.57 nm² by 25 Å, with a dipole correction. Its k-mesh is 2×2 shifted for structures and 3×3 for energies, which are extrapolated from a Gaussian smearing of 0.2 eV. Each energy had a search for lower electronic states. rev-vdW-DF2's also tested for a magnet, and the other methods have spin only where it found one. In a bond or a structure the slab's atoms are marked (s) and the layer's (l), and z is from the slab's highest atom under the layer alone. Atoms count as bonded within 1.22 times the sum of their covalent radii plus 0.1 Å, and hollows of different stacking aren't told apart. Wavenumbers are with the slab held still, so by the reduced mass the stretch of a bond to one of its atoms is too low, by up to about half where that atom is much the lighter. The layer is held still too, so the stretch of a heavy atom's bond to one of its light atoms can be several times too low. The layer's copies are spectators, and whatever the equation names is added to them. Every structure has that same count, which stay whole on the slab but are arranged anew, and its energy is taken against the layer alone, as its own search arranged it, which needn't be the lowest way. What is added can squeeze the spectators into the rest of a small cell, which can cost more than on a wide face at this coverage. Only a metal atom that is added, bare or in a complex, may bond to spectators, and not if one of its ligands is their like. Any other bond to one counts as another species, and so as another step. Whether such a layer would form, or last at a process's temperature, isn't tested here.", "the_layer_alone_in_rev-vdW-DF2": {"copies_by_their_bonds": {"N to 1 Rh (×2)": 4}}, "known_errors": ["Against 9 binding energies of H, O and small molecules on Ru, Rh and Ir, derived from measurements, the mean absolute error was 0.33 eV (29% of the mean size) in rev-vdW-DF2, 0.49 (43%) in r²SCAN+rVV10, 0.33 (29%) in optB88-vdW and 0.29 (25%) in RPBE. In rev-vdW-DF2, all of them were too strong. RPBE's error is mostly that of NH₃ and two alkanes, which it binds too weakly or not at all. In rev-vdW-DF2, 7 differences between them of over 0.2 eV (0.61 on average) were 25% off, and 100% had the right sign. So rev-vdW-DF2 missed our pass mark (0.2 eV and 25%, with differences under 50% off and 85% right in sign). Trends between faces are barely tested. No measured case had a halogen, a precursor or a large ligand, or was on Mo or a compound.", "In all 26 whole reactions that were checked against tabulated enthalpies (of metal halides, carbonyls and RuO₄), all four methods put the way from the gaseous precursor to the film too far uphill, by a mean 1.6 to 1.9 eV a molecule (47% to 57% of the mean size). Their spread doesn't show this error, and how it's shared among the steps is unknown.", "That check is of clean faces. Among spectators only two values were checked, water's binding among O on Ru and CO's barrier to burning among O on Rh (with 0.44 of a layer, against the measured 0.5), and the mean absolute error was 0.18 eV (20% of the mean size) in rev-vdW-DF2, 0.33 (37%) in r²SCAN+rVV10, 0.18 (21%) in optB88-vdW and 0.27 (30%) in RPBE. These are too few for a pass.", "A lower arrangement may exist. A fragment that is no step's reactant has seldom had such a start.", "Of 161 random states and tops on covered faces, a search twice as long from another seed found one lower by over 0.1 eV for 29 (18%), by 1.12 eV at most, and only a higher one for 25. It found one for 1 of the 2 that had none.", "In 14 random cases with no spin in the narrower cells, VASP's r²SCAN+rVV10 gave the saddles' heights over their two ends within 0.008 eV of this program's on average (1.0% of their mean size), and 0.04 eV at worst."], "search": "The learned potential PET-MAD relaxed 56 starts, and then 32 changes to the lowest. The starts brought the free molecule down onto the layer or into a hole in it, or took its poses from the clean face, so a lower form may lie behind a barrier. Some were set aside, as it broke up (20 starts). Another learned potential relaxed the lowest again. DFT relaxed 3 of the proposed structures.", "reaction": "AlH3(N(CH3)3)(g) → AlH3(N(CH3)3)*", "its_energy_eV": {"covered": {"rev-vdW-DF2": -3.18, "r²SCAN+rVV10": -3.8, "optB88-vdW": -3.13, "RPBE": -0.99, "range": "2.81 eV, 101% of their mean size (0.67 eV without RPBE)", "signs": "agree"}, "clean": {"rev-vdW-DF2": -4.02, "r²SCAN+rVV10": -4.65, "optB88-vdW": -3.84, "RPBE": -2.84}}, "rise_from_the_clean_face_eV": {"rev-vdW-DF2": 0.84, "r²SCAN+rVV10": 0.85, "optB88-vdW": 0.71, "RPBE": 1.84, "range": "1.13 eV, 107% of their mean size (0.14 eV without RPBE)", "signs": "agree"}, "entrance": "PET-MAD pressed the molecule through the layer onto the slab and lifted it off in several ways, and DFT relaxed only the highest point of the lowest one or two, with the height of its centre held and springs that keep its bonds from stretching far, which can raise it. A point whose layer then moved by over 0.8 Å is passed over, so the easiest way in may be lower. It lay 5.8 Å from the slab, and at -0.24 eV against the free molecule in rev-vdW-DF2. So no clear barrier over the gas was seen, but the potential may hide one further in. The layer moved by up to 0.5 Å in that relaxation, so a point further in may lie higher.", "in_rev-vdW-DF2": {"bonded": "Al to 3 Rh; H to 1 Rh (×3)", "bonded_on_the_clean_face": "Al to 3 Rh; H to 1 Rh (×3)", "bonds_to_the_slab_Å": {"Al1–Rh(s)": [2.39, 2.39, 2.39], "H15–Rh(s)": [1.65], "H16–Rh(s)": [1.64], "H17–Rh(s)": [1.69]}, "own_bonds_Å": {"Al1–N6": 2.04, "C2–N6": 1.48, "N6–C7": 1.49, "N6–C11": 1.48, "Al1–H15": 1.82, "Al1–H16": 1.84, "Al1–H17": 1.83}, "bader_charge_e": 1.01, "bader_charges_e": {"Al1": 2.21, "C2": 0.28, "N6": -1.14, "C7": 0.24, "C11": 0.29}, "work_function_eV": {"the_layer_alone": 3.09, "with_it": 2.49}, "wavenumbers_cm-1": "72 79 99 152 173 182 241 277 285 285 295 339 363 399 415 417 421 523 804 898 962 977 992 1010 1040 1087 1089 1219 1226 1233 1387 1391 1421 1427 1432 1433 1450 1452 1460 1537 1697 1782 2912 2916 2927 3003 3008 3016 3040 3041 3052", "to_the_nearest_spectators_Å": ["H13–H(l) 1.93", "H4–H(l) 2.37", "H9–N(l) 2.39"], "structure_Å": "Al1 0.00 0.00 1.69; C2 0.51 -1.23 4.26; H3 0.85 -1.17 5.31; H4 -0.49 -1.69 4.23; H5 1.20 -1.84 3.67; N6 0.45 0.12 3.67; C7 1.79 0.76 3.71; H8 2.12 0.86 4.75; H9 2.50 0.14 3.13; H10 1.73 1.75 3.23; C11 -0.51 0.97 4.42; H12 -0.12 1.16 5.44; H13 -1.48 0.46 4.49; H14 -0.64 1.92 3.88; H15 -0.17 1.81 1.59; H16 1.49 -1.07 1.54; H17 -1.53 -1.00 1.67; Rh(s) -1.46 -0.83 -0.01; Rh(s) 1.39 -0.81 -0.08; Rh(s) -0.03 1.64 -0.05; H(l) -2.96 0.09 3.30; H(l) -1.04 -3.70 3.09; N(l) 4.21 -1.12 2.05"}, "notes": ["Some of the clean face's values are from a cell of another width."], "doubts": ["Some of these results are doubtful; see the notes after them."], "notes_on_the_results": {"doubts": ["On PET-MAD 20 of 56 starts of AlH3(N(CH3)3)* broke up, so it may split where it reaches the slab, as most of those starts put it in a ready hole in the layer. Its state is only the lowest that stayed whole.", "On PET-MAD 73 of 112 starts of AlH3(N(CH3)3)* on the clean face broke up, so it may split as it lands. Its state is only the lowest that stayed whole."]}, "run_times": ["a search for a fragment's layers with the learned potential PET-MAD (220 atoms): 6,507 s on 16 vCPUs (AMD EPYC).", "anneals by molecular dynamics, and relaxations with a learned potential, and not DFT (160 atoms): 91 s on one shared H100.", "relaxations with a learned potential, and not DFT, 2 runs (160 to 177 atoms): 2 s each on one shared H100.", "rev-vdW-DF2 relaxation of a slab in our DFT code, 7 runs (160 to 177 atoms): 304 to 749 s each on 16 vCPUs (AMD EPYC, Intel Xeon).", "rev-vdW-DF2 single point on a slab in our DFT code, with a search for lower electronic states, 4 runs (160 to 177 atoms): 113 to 3,605 s each on 16 vCPUs (AMD EPYC, Intel Xeon).", "a search for a fragment's poses with the learned potential PET-MAD (117 atoms): 1,973 s on 16 vCPUs (Intel Xeon).", "a search for a fragment's poses among spectators with the learned potential PET-MAD (177 atoms): 3,229 s on 16 vCPUs (AMD EPYC).", "r²SCAN+rVV10 single point on a slab in our DFT code, with a search for lower electronic states, 4 runs (160 to 177 atoms): 377 to 1,708 s each on 16 vCPUs (AMD EPYC, Intel Xeon).", "optB88-vdW single point on a slab in our DFT code, with a search for lower electronic states, 4 runs (160 to 177 atoms): 123 to 618 s each on 16 vCPUs (AMD EPYC, Intel Xeon).", "RPBE single point on a slab in our DFT code, with a search for lower electronic states, 4 runs (160 to 177 atoms): 117 to 221 s each on 16 vCPUs (AMD EPYC, Intel Xeon).", "rev-vdW-DF2 force constants of an adsorbate by finite differences in our DFT code, 3 runs (177 atoms): 1,189 to 1,561 s each on 16 vCPUs (AMD EPYC).", "rev-vdW-DF2 relaxation with a molecule's height held in our DFT code, with the learned potential PET-MAD choosing the steps, 2 runs (177 atoms): 492 to 1,389 s each on 16 vCPUs (Intel Xeon).", "a run of our DFT code that needed more memory, 2 runs (160 to 177 atoms): 292 to 764 s each on 16 vCPUs (Intel Xeon).", "rev-vdW-DF2 single point on a slab in our DFT code, with a search for lower electronic states, 2 runs (160 to 177 atoms): 747 to 906 s each on 32 vCPUs (AMD EPYC)."]}